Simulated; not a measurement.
{"formula": "CoAsO4", "space_group": "I4_1md", "property": "spin–orbit splittings at the band edges", "method": {"name": "r²SCAN with spin–orbit coupling", "program": "dft", "known_error": "In our tests on 11 semiconductors with no atom heavier than tellurium, r²SCAN's split-off energies were typically 5% under the measured ones (in Carrier and Wei, arXiv:cond-mat/0403409), while its gaps are usually too narrow, and its spin splittings have had only one test against measurement (Sakano et al., arXiv:1205.3005)."}, "notes": ["The bands, and so the gap, were made self-consistent with spin–orbit coupling, with no atom moved.", "Coordinates of k are in the reciprocal axes of the conventional cell.", "The remaining notes are on the crystal's structure and ground state.", "In a compound of low-spin Fe, Co or Ni without moments, the gap in r²SCAN+U can be too wide as well as too narrow."], "caution": "The crystal's structure or ground state is in some doubt; see the notes after the results.", "values": {"r²SCAN_gap_without_the_coupling_eV": 1.15, "r²SCAN_gap_with_the_coupling_eV": 1.15, "valence_top_at": "near k = (0, 0, 0.67)", "conduction_bottom_at": "near k = (0, 0, 0.9)", "valence_spin_splitting_meV": 0, "conduction_spin_splitting_meV": 0}, "structure": {"cell": {"a": 6.149, "c": 5.677}, "sites": [["Co", "4a", 0, 0, 0], ["As", "4a", 0, 0, 0.4877], ["O", "8b", 0, 0.1908, 0.7369], ["O", "8b", 0, 0.1927, 0.2533]], "relaxed_in": "r²SCAN+U (U = 2.3 eV on Co)", "starting_structure": "a calculated one from the Alexandria database"}, "ground_state": {"method": "r²SCAN+U", "program": "dft", "energy_above_hull_meV_per_atom": 29, "magnetic_order": "none"}, "notes_on_the_results": {"notes": ["Without the coupling, neither edge is a threefold level that lies clear of the other bands, so no split-off energy is given.", "Spins at the valence edge: the band's two branches lie within 1 meV of each other. The edge is a valley away from the k-points at which time reversal makes them meet, so it has no linear coefficient.", "Spins at the conduction edge: the band's two branches lie within 1 meV of each other. The edge lies 0.115 Å⁻¹ from the zone-boundary point k = (1, 0, 0), where time reversal makes them meet, and 42 meV lower than the band there. That is more than the splitting, so the edge has been moved by something else, and no linear coefficient describes it.", "The remaining notes are on the crystal's structure and ground state.", "Learned potentials relaxed some other structures of this formula and put them higher, and DFT didn't calculate them, so one may still be lower."]}, "run_times": {"this_property": ["r²SCAN single point, 2 runs (12 atoms): 8 s (5×5×5 k-mesh) and 11 s (7×7×7 k-mesh) on 4 vCPUs (AMD EPYC).", "r²SCAN single point with band energies, 3 runs (12 atoms, 5×5×5 k-mesh): from 12 s (bands at 24 k-points) to 17 s (bands at 61 k-points) on 4 vCPUs (AMD EPYC), summing to 44 s.", "r²SCAN+SOC single point with band energies (12 atoms, 5×5×5 k-mesh, with a search for the band edges over many further k-points): 16 s on 16 vCPUs (AMD EPYC).", "Together these used 8.5 vCPU-minutes."]}}